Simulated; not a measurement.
{"formula": "BiTeS", "space_group": "C2/m", "property": "plasma frequency and Fermi velocity", "method": {"name": "r²SCAN+rVV10", "program": "The DFT code and BoltzTraP2 26.3.1", "known_error": "In our tests on 28 metals, its plasma frequencies missed the measured ones by 13% in the median and were mostly too high, most of all in the magnets Fe and FeSn, at 1.7 and 2.6 times the measured."}, "notes": ["BoltzTraP2 interpolated the bands from 7774 irreducible k-points. The sums over the Fermi surface are at 300 K, without spin–orbit coupling. The plasma frequency is Drude's, unscreened. All electrons are taken to have one mean free path λ, which isn't calculated. Correlations that make electrons heavier are left out."], "caution": "Some of these results are doubtful; see the notes after them.", "structure": {"cell": {"a": 15.27, "b": 4.266, "c": 5.858, "beta": 107}, "sites": [["Bi", "4i", 0.161, 0, 0.2552], ["Te", "4i", 0.4886, 0, 0.7267], ["S", "4i", 0.214, 0, 0.7156]], "relaxed_in": "r²SCAN+rVV10", "starting_structure": "a calculated one from the Alexandria database"}, "values": {"plasma_frequency_eV": 0.78, "rms_fermi_velocity_1e5_m_per_s": 4.19, "resistivity_times_mean_free_path_1e-16_ohm_m2": 384, "lowest_plasma_frequency_eV": 0.32, "highest_plasma_frequency_eV": 1.19, "resistivity_times_mean_free_path_along_best_axis_1e-16_ohm_m2": 193, "resistivity_times_mean_free_path_along_worst_axis_1e-16_ohm_m2": null}, "ground_state": {"method": "r²SCAN+rVV10", "program": "dft", "energy_above_hull_meV_per_atom": 53, "magnetic_order": "none"}, "notes_on_the_results": {"notes": ["The plasma frequency is 1.19 eV at 4° from c, 0.56 along b and 0.32 at 4° from the normal to the bc plane, with a root mean square of 0.78.", "The resistivity times λ is 193 × 10⁻¹⁶ Ω m² at 4° from c, 530 along b and 1300 at 4° from the normal to the bc plane, with a harmonic mean of 384. A product of over 999 isn't given as a value, since it is only rough, and the k-mesh's noise can make it far too low.", "In this method it has few carriers, whose number rests on a slight overlap of the bands, so these figures are only rough.", "The remaining notes are on the crystal's structure and ground state.", "The ground state's bands, in r²SCAN+rVV10, touch or overlap only slightly, and that functional can close a real gap.", "Spin–orbit coupling takes the ground state's density of states at the Fermi level from 0.05 to 0.07 per eV per atom."]}, "run_times": {"this_property": ["r²SCAN+rVV10 single point with band energies, 11 runs (6 atoms, 240 k-points): from 7 s (bands at 128 k-points) to 56 s (bands at 2,684 k-points) on 16 vCPUs (AMD EPYC), summing to 4.4 min.", "BoltzTraP2, band interpolation and Boltzmann transport, 4 runs (6 atoms, 2 bands): from 4 s (128 irreducible k-points) to 32 s (2,684 irreducible k-points) on 4 vCPUs (AMD EPYC), summing to 45 s.", "BoltzTraP2, band interpolation and Boltzmann transport (6 atoms, 2 bands, 7,774 irreducible k-points): 2.2 min on 32 vCPUs (AMD EPYC).", "Together these used 2.4 vCPU-hours."]}}